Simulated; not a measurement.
{"material": "ZnO with Mg on 66.7% of the cation sites, as a (0001) film at -2% biaxial strain", "series": ["ZnO with n Mg on cation sites, in a cell of 48 formula units, as a film at -2% strain: the number n changes", "ZnO with 32 Mg on cation sites, in a cell of 48 formula units, as a film: the strain changes"], "method": "Plane-wave PAW DFT in our DFT code, with static nuclei, in a neutral periodic cell of 48 formula units, Mg32Zn16O48. Structures were searched with the learned potential PET-MAD, which also proposed the steps, and relaxed on r²SCAN+rVV10's forces at the k-point (¼, ¼, ¼). Values in r²SCAN, PBEsol and LDA are each relaxed again in that functional, on its own lattice, and HSE06's are single points on the r²SCAN+rVV10 structures. Energies, gaps and charges are taken on four k-points that include Γ, after a search for lower electronic states, which also tries spin in the main method, and in the others if the gap is narrow. A gap is between the last filled and the first empty level there, a defect's included. The smooth cutoff is centred at 570 eV, or 510 eV in HSE06. The film is a bulk cell with no surfaces, whose plane is held at this strain from the same composition's stress-free wurtzite phase (positive is tensile). Its height is free. The cations are in one fixed quasi-random arrangement. Coordinations are Hoppe's effective ones, with their weighted bond lengths. The layered structure is the wurtzite's own cell, relaxed with each column's mean buckling held at zero, so it needn't be a minimum. Two cells' levels are lined up by the mean electrostatic potential at their O atoms. There is no vibrational, surface or interface energy.", "known_errors": ["The checks against measurements give mean differences, for r²SCAN+rVV10 unless another method is named. Our marks were set beforehand. A value's is in brackets, and changes between compositions or stresses have to be within 50% of their size, with 80% going the right way.", "The lattice constant a, against AlScN and GaScN films: 0.8% off on 13 values (mark 1%); the changes are 31% off; 9 of 9 go the right way. This met our marks.", "The ratio c/a, against AlScN, AlBN, GaScN and ZnMgO films: 0.9% off on 20 values (mark 1.5%); the changes are 33% off; 12 of 12 go the right way. This met our marks.", "The HSE06 gap, against AlScN, AlBN, AlYN and ZnMgO films: 12% off on 13 values (mark 10%); the changes are 39% off; 7 of 8 go the right way. This missed our marks.", "The dopant's share past which rock salt is lower than wurtzite, against where it first appears in films: 33% off on 4 values (mark 25%). This missed our marks. It's 49% against 35 to 40% in AlScN, 37% against 58% in ZnMgO, and 19% against 30% in AlCrN.", "Other dopants weren't checked, nor the effects of vacancies or strain.", "VASP's r²SCAN+rVV10 differs by 1% on 7 energies (of 339 meV per formula unit on average).", "In undoped crystals, on 33 energies (of 350 meV per formula unit on average), the differences from the RPA are 3% for r²SCAN+rVV10, 5% for r²SCAN, 9% for PBEsol, 6% for LDA and 4% for HSE06.", "A doped cell's stress-free phases are searched twice, the second time harder. So a lower form may remain.", "Another quasi-random arrangement of the dopants changed 36 energies between phases by 5% on average, and 27 meV per formula unit at most."], "changes": {"from": "ZnO with Mg on 66.7% of the cation sites, as a (0001) film at 0% biaxial strain", "the wurtzite phase's gap, in eV": {"r²SCAN+rVV10": 0.03, "r²SCAN": 0.03, "PBEsol": 0.03, "LDA": 0.02, "HSE06": 0.07, "methods_agree_on_the_sign": "too close to tell"}, "the wurtzite phase's last filled and first empty levels, in eV": {"HSE06": [0.0, 0.07]}}, "phases": {"wurtzite": {"search": "PET-MAD relaxed 17 starts, of which 17 kept this phase, and r²SCAN+rVV10 refined 1.", "r²SCAN+rVV10": {"a_A": 3.192, "c_A": 5.218, "c_over_a": 1.634, "mean_u": 0.3772, "least_and_most_buckling_of_a_column_A": [0.63, 0.65], "volume_per_cation_site_A3": 23.02, "by_element": {"Mg": {"coordination": 4.0, "bond_A": 1.951, "bader_charge_e": 1.73}, "Zn": {"coordination": 4.0, "bond_A": 1.964, "bader_charge_e": 1.26}, "O": {"coordination": 4.0, "bond_A": 1.955, "bader_charge_e": -1.57}}, "mean_stress_in_the_plane_GPa": -4.3}, "r²SCAN": {"a_A": 3.198, "c_A": 5.231}, "PBEsol": {"a_A": 3.202, "c_A": 5.238}, "LDA": {"a_A": 3.164, "c_A": 5.177}, "gap_eV": {"r²SCAN+rVV10": 2.95, "r²SCAN": 2.99, "PBEsol": 2.32, "LDA": 2.46, "HSE06": 4.2}}, "layered hexagonal (held flat)": {"not_found": "In r²SCAN+rVV10 it distorted past our own limit of 0.40 Å rms. It ended 0.83 Å rms from that lattice's sites. That end lies at +27.8 meV per formula unit from the wurtzite phase."}}, "r²SCAN+rVV10_structure_of_the_wurtzite_phase": {"cell_A": [[9.576, 0.0, 0.0], [0.0, 11.058, 0.0], [0.0, 0.0, 10.435]], "fractional_positions": {"Mg": "0.9992 0.9998 0.0000; 0.9994 0.1670 0.2489; 0.1670 0.4171 0.2481; 0.9998 0.0008 0.5010; 0.9989 0.1690 0.7493; 0.9995 0.4994 0.9984; 0.1665 0.7498 0.9996; 0.1656 0.9157 0.2515; 0.9994 0.4980 0.4997; 0.1660 0.7502 0.4998; 0.1655 0.9172 0.7504; 0.3332 0.9997 0.0002; 0.5008 0.2509 0.9997; 0.3346 0.1669 0.2493; 0.5000 0.4157 0.2495; 0.3327 0.0013 0.5008; 0.3332 0.1668 0.7496; 0.5020 0.4173 0.7507; 0.3345 0.5005 0.0008; 0.4988 0.7504 0.9997; 0.3333 0.6663 0.2516; 0.3330 0.4985 0.5003; 0.5016 0.7493 0.5004; 0.3324 0.6655 0.7507; 0.4992 0.9170 0.7498; 0.6673 0.9979 0.9981; 0.6661 0.1654 0.2487; 0.8335 0.4169 0.2475; 0.8349 0.7499 0.9973; 0.6682 0.6687 0.2492; 0.6684 0.4991 0.4987; 0.8343 0.9174 0.7488", "Zn": "0.1674 0.2493 0.0010; 0.1664 0.2521 0.4996; 0.1684 0.4163 0.7516; 0.0003 0.6664 0.2497; 0.0011 0.6661 0.7507; 0.5003 0.2509 0.5015; 0.4998 0.9162 0.2509; 0.8332 0.2493 0.0010; 0.6658 0.0005 0.5012; 0.8328 0.2511 0.4991; 0.6668 0.1673 0.7504; 0.8319 0.4181 0.7513; 0.6650 0.5001 0.0023; 0.8336 0.9163 0.2506; 0.8323 0.7481 0.4997; 0.6661 0.6663 0.7511", "O": "0.0010 0.0006 0.1883; 0.1669 0.2497 0.1903; 0.9998 0.1662 0.4373; 0.1665 0.4184 0.4363; 0.9999 0.0018 0.6892; 0.1667 0.2496 0.6888; 0.0001 0.1661 0.9375; 0.1675 0.4173 0.9408; 0.0001 0.4989 0.1865; 0.1682 0.7502 0.1884; 0.0006 0.6651 0.4392; 0.1662 0.9172 0.4399; 0.0006 0.4991 0.6879; 0.1677 0.7508 0.6884; 0.0008 0.6657 0.9395; 0.1662 0.9167 0.9393; 0.3315 0.0001 0.1890; 0.5005 0.2497 0.1875; 0.3335 0.1668 0.4378; 0.5005 0.4177 0.4381; 0.3325 0.0003 0.6893; 0.4993 0.2510 0.6905; 0.3352 0.1661 0.9382; 0.4992 0.4166 0.9383; 0.3341 0.5001 0.1891; 0.4997 0.7489 0.1883; 0.3335 0.6663 0.4403; 0.4984 0.9162 0.4407; 0.3354 0.4998 0.6886; 0.4984 0.7503 0.6889; 0.3330 0.6665 0.9390; 0.4994 0.9165 0.9380; 0.6665 0.9996 0.1865; 0.8326 0.2497 0.1900; 0.6661 0.1664 0.4366; 0.8338 0.4174 0.4356; 0.6665 0.9995 0.6904; 0.8328 0.2512 0.6880; 0.6659 0.1653 0.9401; 0.8325 0.4168 0.9398; 0.6663 0.5010 0.1915; 0.8339 0.7501 0.1856; 0.6658 0.6655 0.4369; 0.8337 0.9166 0.4400; 0.6662 0.5005 0.6863; 0.8335 0.7504 0.6894; 0.6664 0.6676 0.9406; 0.8341 0.9162 0.9367"}}, "run_times": ["one phase's search with PET-MAD, and its r²SCAN+rVV10 relaxations in our DFT code (96 atoms): 117 s on 4 vCPUs (AMD EPYC).", "one phase's search with PET-MAD, and its r²SCAN+rVV10 relaxations in our DFT code (96 atoms): 112 s on 8 vCPUs (AMD EPYC).", "one phase's r²SCAN+rVV10 relaxations in our DFT code as a clamped film, with starts and steps from PET-MAD (96 atoms): 77 s on 8 vCPUs (AMD EPYC).", "one route's r²SCAN+rVV10 relaxations and elastic bands in our DFT code, with starts and steps from PET-MAD (96 atoms): 1,073 s on 8 vCPUs (Intel Xeon).", "r²SCAN+rVV10 single points in our DFT code, with a search for lower electronic states and Bader charges (96 atoms): 541 s on 8 vCPUs (Intel Xeon).", "the phases, bands and saddle relaxed again in r²SCAN, in our DFT code, with steps from PET-MAD (96 atoms): 465 s on 8 vCPUs (Intel Xeon).", "r²SCAN single points in our DFT code, with a search for lower electronic states (96 atoms): 331 s on 8 vCPUs (Intel Xeon).", "the phases, bands and saddle relaxed again in PBEsol, in our DFT code, with steps from PET-MAD (96 atoms): 867 s on 8 vCPUs (Intel Xeon).", "PBEsol single points in our DFT code, with a search for lower electronic states (96 atoms): 87 s on 8 vCPUs (Intel Xeon).", "the phases, bands and saddle relaxed again in LDA, in our DFT code, with steps from PET-MAD (96 atoms): 636 s on 8 vCPUs (Intel Xeon).", "LDA single points in our DFT code, with a search for lower electronic states (96 atoms): 92 s on 8 vCPUs (Intel Xeon).", "HSE06 single points in our DFT code, with a search for lower electronic states (96 atoms): 521 s on 16 vCPUs (AMD EPYC)."]}